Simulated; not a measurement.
{"formula": "RhSeF", "space_group": "P3m1", "property": "a calculation that gave no result", "of": {"calculation": "a switching path"}, "method": {"name": "a switching path, for the crystal as relaxed in r²SCAN+rVV10", "program": "The DFT code for the ground state"}, "caution": "The crystal's structure or ground state is in some doubt; see the notes after the results.", "structure": {"cell": {"a": 3.394, "c": 4.834}, "sites": [["Rh", "1a", 0, 0, 0], ["Se", "1b", "1/3", "2/3", 0.2677], ["F", "1c", "2/3", "1/3", 0.7602]], "relaxed_in": "r²SCAN+rVV10", "starting_structure": "a calculated one from the Open Quantum Materials Database"}, "ground_state": {"method": "r²SCAN+rVV10", "program": "dft", "energy_above_hull_meV_per_atom": 0, "magnetic_order": "none"}, "notes_on_the_results": {"notes": ["The polarisation would be the change from a reference, a non-polar structure halfway to the reversed crystal, and each near one that DFT was given couldn't be relaxed, or changed too far as it relaxed. The search went on to far references, which take a large shear, or a shift of over 1.2 Å for some atom or 0.56 Å as a root mean square, but any that DFT was given couldn't be relaxed, or changed too far as it relaxed.", "The remaining notes are on the crystal's structure and ground state.", "In our tests on compounds of Rh, Ir, Pd, Pt or Au with oxygen or a halogen, so narrow a gap in r²SCAN+rVV10 was typically 45 to 65% narrower than HSE06's, which may itself be too wide."]}, "run_times": {"this_calculation": ["r²SCAN+rVV10 relaxation, 3 runs (3 atoms): from 8 s (1,300 k-points, 6 steps) to 26 s (400 k-points, 19 steps) on 4 vCPUs, summing to 49 s.", "r²SCAN+rVV10 relaxation, 3 runs (3 atoms): from 7 s (6,647 k-points, 6 steps) to 22 s (720 k-points, 6 steps) on 16 vCPUs, summing to 41 s.", "Together these used 14 vCPU-minutes."]}}